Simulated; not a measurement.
{"formula": "Na2PtS2", "space_group": "Cmc2_1", "property": "Raman spectrum", "method": {"name": "harmonic modes at Γ, from force constants, Born charges and Raman tensors by perturbation theory in r²SCAN, with Placzek's formula for a powder's areas at 532 nm and 300 K, off resonance", "program": "The DFT code, with our own scripts for the modes, their symmetries and their areas", "known_error": "In our tests on 40 insulators, half of 110 measured Raman lines were met within 1.4%, and nine in ten within 7%; the line of largest area was the one that is measured strongest in 8 of 10 crystals (whose spectra we took from memory), and no efficiency was set against a measured one."}, "notes": ["Strongest means of largest area. Widths aren't calculated, and a narrow line may stand taller.", "Only a few kinds of bond are examined in naming a mode's motion, so it may also stretch others.", "Polar modes are given at their transverse frequencies, with only the Raman area that is scattered within about 15 cm⁻¹ of those. Their longitudinal and oblique waves scatter at other frequencies, and are left out of the lines, the total and the shares.", "Stability away from Γ wasn't calculated.", "The values leave out spin–orbit coupling.", "The remaining notes are on the crystal's structure and ground state.", "The gap in r²SCAN is typically 20 to 30% too narrow, by our tests."], "caution": "Some of these results are doubtful; see the notes after them.", "values": {"lines_allowed_by_symmetry": 27, "strongest_line_cm-1": 356, "strongest_line_percent_of_area": 21, "strongest_line_efficiency_1e-9_per_cm_per_sr": 420, "total_efficiency_1e-9_per_cm_per_sr": 2000, "lines": [{"frequency_cm-1": 29, "symmetry": "A2", "area_percent_of_strongest": null, "kinetic_energy_and_motion": "Pt 69%, S 21%"}, {"frequency_cm-1": 47, "symmetry": "A1", "area_percent_of_strongest": null, "kinetic_energy_and_motion": "Pt 75%, S 17%"}, {"frequency_cm-1": 66, "symmetry": "B2", "area_percent_of_strongest": 2, "kinetic_energy_and_motion": "Pt 83%, S 16%"}, {"frequency_cm-1": 89, "symmetry": "A1", "area_percent_of_strongest": 53, "kinetic_energy_and_motion": "S 51%, Na 45%"}, {"frequency_cm-1": 99, "symmetry": "A2", "area_percent_of_strongest": 7, "kinetic_energy_and_motion": "Na 98%"}, {"frequency_cm-1": 103, "symmetry": "B1", "area_percent_of_strongest": 2, "kinetic_energy_and_motion": "Na 92%"}, {"frequency_cm-1": 109, "symmetry": "B2", "area_percent_of_strongest": 37, "kinetic_energy_and_motion": "Na 54%, S 43%"}, {"frequency_cm-1": 114, "symmetry": "A1", "area_percent_of_strongest": 3, "kinetic_energy_and_motion": "Na 84%"}, {"frequency_cm-1": 125, "symmetry": "B1", "area_percent_of_strongest": 7, "kinetic_energy_and_motion": "Na 92%"}, {"frequency_cm-1": 125, "symmetry": "A2", "area_percent_of_strongest": 4, "kinetic_energy_and_motion": "Na 92%"}, {"frequency_cm-1": 127, "symmetry": "B2", "area_percent_of_strongest": 5, "kinetic_energy_and_motion": "Na 63%, S 19%, Pt 17%"}, {"frequency_cm-1": 156, "symmetry": "A1", "area_percent_of_strongest": 2, "kinetic_energy_and_motion": "Na 80%"}, {"frequency_cm-1": 166, "symmetry": "B2", "area_percent_of_strongest": 4, "kinetic_energy_and_motion": "Na 69%, S 22%"}, {"frequency_cm-1": 169, "symmetry": "A1", "area_percent_of_strongest": 1, "kinetic_energy_and_motion": "Na 62%, S 25%"}, {"frequency_cm-1": 173, "symmetry": "B2", "area_percent_of_strongest": 9, "kinetic_energy_and_motion": "Na 92%"}, {"frequency_cm-1": 189, "symmetry": "A1", "area_percent_of_strongest": 32, "kinetic_energy_and_motion": "Na 59%, S 39%"}, {"frequency_cm-1": 206, "symmetry": "B2", "area_percent_of_strongest": 2, "kinetic_energy_and_motion": "Na 54%, S 42%"}, {"frequency_cm-1": 226, "symmetry": "B2", "area_percent_of_strongest": 6, "kinetic_energy_and_motion": "S 50%, Na 49%"}, {"frequency_cm-1": 232, "symmetry": "A1", "area_percent_of_strongest": 4, "kinetic_energy_and_motion": "S 56%, Na 43%"}, {"frequency_cm-1": 302, "symmetry": "A1", "area_percent_of_strongest": 12, "kinetic_energy_and_motion": "S 79%, Pt 19%; stretches Pt–S"}, {"frequency_cm-1": 304, "symmetry": "B1", "area_percent_of_strongest": 52, "kinetic_energy_and_motion": "S 90%; stretches Pt–S"}, {"frequency_cm-1": 305, "symmetry": "A2", "area_percent_of_strongest": 10, "kinetic_energy_and_motion": "S 94%; stretches Pt–S"}, {"frequency_cm-1": 311, "symmetry": "B2", "area_percent_of_strongest": 9, "kinetic_energy_and_motion": "S 82%, Pt 18%; stretches Pt–S"}, {"frequency_cm-1": 312, "symmetry": "A2", "area_percent_of_strongest": 5, "kinetic_energy_and_motion": "S 82%, Pt 17%; stretches Pt–S"}, {"frequency_cm-1": 312, "symmetry": "B1", "area_percent_of_strongest": 19, "kinetic_energy_and_motion": "S 87%; stretches Pt–S"}, {"frequency_cm-1": 353, "symmetry": "B2", "area_percent_of_strongest": 87, "kinetic_energy_and_motion": "S 98%; stretches Pt–S"}, {"frequency_cm-1": 356, "symmetry": "A1", "area_percent_of_strongest": 100, "kinetic_energy_and_motion": "S 97%; stretches Pt–S"}], "optical_modes_by_where_symmetry_allows_them": {"Raman": "5A2", "Raman and infrared": "9A1 + 4B1 + 9B2"}, "mean_electronic_permittivity": 5.69}, "structure": {"cell": {"a": 3.56, "b": 10.368, "c": 10.844}, "sites": [["Na", "4a", 0, 0.0676, 0], ["Na", "4a", 0, 0.3282, 0.2156], ["Pt", "4a", 0, 0.3647, 0.8772], ["S", "4a", 0, 0.0506, 0.2593], ["S", "4a", 0, 0.2198, 0.4955]], "relaxed_in": "r²SCAN", "starting_structure": "a calculated one from the Materials Project"}, "ground_state": {"method": "r²SCAN", "program": "dft", "energy_above_hull_meV_per_atom": 0, "magnetic_order": "none"}, "notes_on_the_results": {"notes": ["Its lines under 50 cm⁻¹ aren't counted among the strongest, in the shares or in the efficiencies. They lie close to the laser's own line, and their areas go nearly as the inverse square of an unsure frequency. As calculated, and in percent of the strongest line above 50 cm⁻¹, those areas are 10 at 29 and 26 at 47 cm⁻¹.", "The line at 353 cm⁻¹ is 87% as strong as the strongest, so a small error could make them change places.", "In the vibration at 356 cm⁻¹, with the largest move of an atom taken as 0.1 Å, the first-order changes of length include +0.05 to +0.07 Å for Pt–S (2.36 Å long) and −0.10 to +0.08 Å for Na–S (2.82 to 3.24 Å long, and changing most at 2.82).", "For the three strongest lines above 50 cm⁻¹, the sites with at least 15% of the kinetic energy are: S1 (60%) and S2 (38%) in the A1 line at 356 cm⁻¹; S1 (61%) and S2 (36%) in the B2 line at 353 cm⁻¹; S2 (26%), S1 (25%), Na1 (24%) and Na2 (21%) in the A1 line at 89 cm⁻¹. An element's sites are numbered in the structure's order.", "With a least direct gap of only 1.92 eV in r²SCAN, the Raman strengths are rough, and in our test a gap of 1.2 eV gave ZnO the wrong strongest line. They grow fast as a gap narrows, so any error in the gap shows in them, and a laser of 2.33 eV that is near the real gap, or above it, gives other strengths, by resonance."]}, "run_times": {"this_property": ["r²SCAN DFPT Γ-point phonons, permittivity and Born charges with their ground state (10 atoms, 80 k-points, further k-points of its own for the field's response): 40 s on 16 vCPUs (AMD EPYC).", "r²SCAN DFPT Raman tensors and χ⁽²⁾ with their ground state (10 atoms, 147 k-points, 484-point k-mesh for the density and further k-points of its own for the field's response): 64 s on 16 vCPUs (AMD EPYC).", "Together these used 28 vCPU-minutes."]}}